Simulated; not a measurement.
{"series": "The ions of HfCl₃₋ₙ(NMe2)ₙ, in the gas", "what_changes": "the number of Cl ligands that NMe2 replaces, n", "about": "These values are gathered from the members' own records, and the series may have further members that aren't given here. A pair of members is compared in the methods that have both. The methods disagree on it if two put it in opposite orders, each by more than any stated margin, and it's otherwise too close to tell if one is within that margin. Signs are counted likewise. A percentage is null where the mean size is within the margin. Agreement between methods doesn't show that they're right.", "quantities": [{"quantity": "the vertical ionisation energy, in eV", "methods_and_checks": ["Single points in PySCF, in a triple-zeta basis with diffuse functions (quadruple zeta for CCSD(T)), on ωB97X-D3(BJ) structures, with a shared spin–orbit shift and, unless the value is vertical, zero-point energy. A member may never have been made. The check that follows covers only the members that are marked as within it. On 24 measured vertical ionisation energies of transition metals' compounds (d⁰ and d¹⁰ halides and oxides, metallocenes and two carbonyls), ωB97M-V is off by a mean of 0.22 eV (2.3%), which passes the limit of 5% that was set beforehand, as do its trends."], "members": [{"member": "HfCl3", "ωB97M-V": 8.03, "PBE0-D3(BJ)": 8.06, "r²SCAN-D4": 8.1, "B2GP-PLYP-D3(BJ)": 8.01, "CCSD(T)": 8.01}, {"member": "HfCl2(NMe2)", "ωB97M-V": 6.99, "PBE0-D3(BJ)": 7.01, "r²SCAN-D4": 7.06, "B2GP-PLYP-D3(BJ)": 6.93, "CCSD(T)": 6.96}, {"member": "HfCl(NMe2)2", "ωB97M-V": 6.15, "PBE0-D3(BJ)": 6.17, "r²SCAN-D4": 6.22, "B2GP-PLYP-D3(BJ)": 6.08}, {"member": "Hf(NMe2)3", "ωB97M-V": 5.41, "PBE0-D3(BJ)": 5.42, "r²SCAN-D4": 5.45, "B2GP-PLYP-D3(BJ)": 5.33}], "agreement": {"margin": 0.05, "all methods": {"on_each_member's_sign": {"agree": 4, "disagree": 0}, "on_each_pair's_order": {"agree": 6, "disagree": 0}}, "PBE0-D3(BJ) against ωB97M-V": {"on_each_member's_sign": {"agree": 4, "disagree": 0}, "on_each_pair's_order": {"agree": 6, "disagree": 0}, "mean_difference": 0.02, "mean_absolute_difference_as_percent_of_the_mean_size": 0.3, "mean_absolute_difference_in_changes_between_members_as_percent_of_their_mean_size": 0.7}, "r²SCAN-D4 against ωB97M-V": {"on_each_member's_sign": {"agree": 4, "disagree": 0}, "on_each_pair's_order": {"agree": 6, "disagree": 0}, "mean_difference": 0.0625, "mean_absolute_difference_as_percent_of_the_mean_size": 0.9, "mean_absolute_difference_in_changes_between_members_as_percent_of_their_mean_size": 1.0}, "B2GP-PLYP-D3(BJ) against ωB97M-V": {"on_each_member's_sign": {"agree": 4, "disagree": 0}, "on_each_pair's_order": {"agree": 6, "disagree": 0}, "mean_difference": -0.0575, "mean_absolute_difference_as_percent_of_the_mean_size": 0.9, "mean_absolute_difference_in_changes_between_members_as_percent_of_their_mean_size": 2.2}, "CCSD(T) against ωB97M-V": {"on_each_member's_sign": {"agree": 2, "disagree": 0}, "on_each_pair's_order": {"agree": 1, "disagree": 0}, "mean_difference": -0.025, "mean_absolute_difference_as_percent_of_the_mean_size": 0.3, "mean_absolute_difference_in_changes_between_members_as_percent_of_their_mean_size": 1.0}}}, {"quantity": "the adiabatic ionisation energy, in eV", "methods_and_checks": ["Single points in PySCF, in a triple-zeta basis with diffuse functions (quadruple zeta for CCSD(T)), on ωB97X-D3(BJ) structures, with a shared spin–orbit shift and, unless the value is vertical, zero-point energy. A member may never have been made. Each ion has the lowest form that any start reached. Other isomers weren't searched for, and may lie lower. The check that follows covers only the members that are marked as within it. On 23 measured adiabatic ionisation energies of transition metals' compounds (small oxides, carbonyls, Cp compounds and three monofluorides), ωB97M-V is off by a mean of 0.22 eV (2.9%), which passes the limit of 5% that was set beforehand, as do its trends."], "members": [{"member": "HfCl3", "ωB97M-V": 7.78, "PBE0-D3(BJ)": 7.75, "r²SCAN-D4": 7.78, "B2GP-PLYP-D3(BJ)": 7.75, "CCSD(T)": 7.8}, {"member": "HfCl2(NMe2)", "ωB97M-V": 6.8, "PBE0-D3(BJ)": 6.8, "r²SCAN-D4": 6.83, "B2GP-PLYP-D3(BJ)": 6.76, "CCSD(T)": 6.82}, {"member": "HfCl(NMe2)2", "ωB97M-V": 5.97, "PBE0-D3(BJ)": 5.97, "r²SCAN-D4": 5.99, "B2GP-PLYP-D3(BJ)": 5.91}, {"member": "Hf(NMe2)3", "ωB97M-V": 5.23, "PBE0-D3(BJ)": 5.24, "r²SCAN-D4": 5.25, "B2GP-PLYP-D3(BJ)": 5.17}], "agreement": {"margin": 0.05, "all methods": {"on_each_member's_sign": {"agree": 4, "disagree": 0}, "on_each_pair's_order": {"agree": 6, "disagree": 0}}, "PBE0-D3(BJ) against ωB97M-V": {"on_each_member's_sign": {"agree": 4, "disagree": 0}, "on_each_pair's_order": {"agree": 6, "disagree": 0}, "mean_difference": -0.005, "mean_absolute_difference_as_percent_of_the_mean_size": 0.2, "mean_absolute_difference_in_changes_between_members_as_percent_of_their_mean_size": 1.4}, "r²SCAN-D4 against ωB97M-V": {"on_each_member's_sign": {"agree": 4, "disagree": 0}, "on_each_pair's_order": {"agree": 6, "disagree": 0}, "mean_difference": 0.0175, "mean_absolute_difference_as_percent_of_the_mean_size": 0.3, "mean_absolute_difference_in_changes_between_members_as_percent_of_their_mean_size": 1.1}, "B2GP-PLYP-D3(BJ) against ωB97M-V": {"on_each_member's_sign": {"agree": 4, "disagree": 0}, "on_each_pair's_order": {"agree": 6, "disagree": 0}, "mean_difference": -0.0475, "mean_absolute_difference_as_percent_of_the_mean_size": 0.7, "mean_absolute_difference_in_changes_between_members_as_percent_of_their_mean_size": 1.3}, "CCSD(T) against ωB97M-V": {"on_each_member's_sign": {"agree": 2, "disagree": 0}, "on_each_pair's_order": {"agree": 1, "disagree": 0}, "mean_difference": 0.02, "mean_absolute_difference_as_percent_of_the_mean_size": 0.3, "mean_absolute_difference_in_changes_between_members_as_percent_of_their_mean_size": 0.0}}}, {"quantity": "the adiabatic electron affinity, in eV", "methods_and_checks": ["Single points in PySCF, in a triple-zeta basis with diffuse functions (quadruple zeta for CCSD(T)), on ωB97X-D3(BJ) structures, with a shared spin–orbit shift and, unless the value is vertical, zero-point energy. A member may never have been made. Each ion has the lowest form that any start reached. Other isomers weren't searched for, and may lie lower. The check that follows covers only the members that are marked as within it. On 36 measured adiabatic electron affinities of transition metals' compounds (mostly oxides and carbonyls, with only two halides), ωB97M-V is off by a mean of 0.20 eV (9.8%), which passes the limit of 12% that was set beforehand, as do its trends."], "members": [{"member": "HfCl3", "ωB97M-V": 1.34, "PBE0-D3(BJ)": 1.2, "r²SCAN-D4": 1.1, "B2GP-PLYP-D3(BJ)": 1.33, "CCSD(T)": 1.45}, {"member": "HfCl2(NMe2)", "ωB97M-V": 0.85, "PBE0-D3(BJ)": 0.72, "r²SCAN-D4": 0.64, "B2GP-PLYP-D3(BJ)": 0.84, "CCSD(T)": 0.97}, {"member": "HfCl(NMe2)2", "ωB97M-V": 0.46, "PBE0-D3(BJ)": 0.35, "r²SCAN-D4": 0.3, "B2GP-PLYP-D3(BJ)": 0.48}, {"member": "Hf(NMe2)3", "note": "Hf(NMe2)3⁻ holds its electron so weakly that more diffuse functions might bind it markedly more.", "ωB97M-V": 0.11, "PBE0-D3(BJ)": 0.1, "r²SCAN-D4": 0.08, "B2GP-PLYP-D3(BJ)": 0.21}], "agreement": {"margin": 0.05, "all methods": {"on_each_member's_sign": {"agree": 4, "disagree": 0}, "on_each_pair's_order": {"agree": 6, "disagree": 0}}, "PBE0-D3(BJ) against ωB97M-V": {"on_each_member's_sign": {"agree": 4, "disagree": 0}, "on_each_pair's_order": {"agree": 6, "disagree": 0}, "mean_difference": -0.0975, "mean_absolute_difference_as_percent_of_the_mean_size": 14.1, "mean_absolute_difference_in_changes_between_members_as_percent_of_their_mean_size": 10.0}, "r²SCAN-D4 against ωB97M-V": {"on_each_member's_sign": {"agree": 4, "disagree": 0}, "on_each_pair's_order": {"agree": 6, "disagree": 0}, "mean_difference": -0.16, "mean_absolute_difference_as_percent_of_the_mean_size": 23.2, "mean_absolute_difference_in_changes_between_members_as_percent_of_their_mean_size": 16.7}, "B2GP-PLYP-D3(BJ) against ωB97M-V": {"on_each_member's_sign": {"agree": 4, "disagree": 0}, "on_each_pair's_order": {"agree": 6, "disagree": 0}, "mean_difference": 0.025, "mean_absolute_difference_as_percent_of_the_mean_size": 5.1, "mean_absolute_difference_in_changes_between_members_as_percent_of_their_mean_size": 8.8}, "CCSD(T) against ωB97M-V": {"on_each_member's_sign": {"agree": 2, "disagree": 0}, "on_each_pair's_order": {"agree": 1, "disagree": 0}, "mean_difference": 0.115, "mean_absolute_difference_as_percent_of_the_mean_size": 10.5, "mean_absolute_difference_in_changes_between_members_as_percent_of_their_mean_size": 2.0}}}, {"quantity": "the peak of the total cross section for ionisation by electrons, in Å²", "methods_and_checks": ["The binary-encounter-Bethe (BEB) model, on PySCF's Hartree–Fock orbitals with its threshold moved to DFT's ionisation energy, or on G₀W₀'s levels from ωB97X-D3(BJ). Both have core potentials beyond Ne. On 1 measured peak cross section of a transition metal's compound, BEB on Hartree–Fock's levels is off by 0.30 Å² (2.0%), but that is too few to judge."], "members": [{"member": "HfCl3", "BEB on Hartree–Fock's levels": 13.0, "BEB on G₀W₀'s levels": 14.5}, {"member": "HfCl2(NMe2)", "BEB on Hartree–Fock's levels": 17.8, "BEB on G₀W₀'s levels": 20.0}, {"member": "HfCl(NMe2)2", "BEB on Hartree–Fock's levels": 22.9, "BEB on G₀W₀'s levels": 26.1}, {"member": "Hf(NMe2)3", "BEB on Hartree–Fock's levels": 28.1, "BEB on G₀W₀'s levels": 32.3}], "agreement": {"BEB on G₀W₀'s levels against BEB on Hartree–Fock's levels": {"on_each_member's_sign": {"agree": 4, "disagree": 0}, "on_each_pair's_order": {"agree": 6, "disagree": 0}, "mean_difference": 2.77, "mean_absolute_difference_as_percent_of_the_mean_size": 13.6, "mean_absolute_difference_in_changes_between_members_as_percent_of_their_mean_size": 18.1}}}, {"quantity": "the mean static electronic polarisability, in Å³", "methods_and_checks": ["ωB97M-V without its VV10 term, in PySCF, with all electrons in x2c-TZVPPall and diffuse functions. The polarisability is the electronic part alone, from the dipole in small static fields. The check that follows covers only the members that are marked as within it. On 16 measured polarisabilities (of hydrides, halides, three metallocenes and OsO4), ωB97M-V is off by a mean of 0.31 Å³ (3.6%), which passes the limit of 6% that was set beforehand, as do its trends."], "members": [{"member": "HfCl3", "ωB97M-V": 12.6}, {"member": "HfCl2(NMe2)", "ωB97M-V": 16.3}, {"member": "HfCl(NMe2)2", "ωB97M-V": 20.2}, {"member": "Hf(NMe2)3", "ωB97M-V": 24.3}]}]}